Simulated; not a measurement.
{"material": "amorphous Ga₂₃Sb₇Te₇₀", "nominal_atomic_percent": {"Ga": 23.0, "Sb": 7.0, "Te": 70.0}, "how_its_cells_were_made": "A learned potential (a NEP) cooled 6 melts of about 100 atoms (starting temperature 1200 K) at 0.7 K/ps, under 0.3 GPa, and another, PET-MAD, annealed them. VASP, in r²SCAN+rVV10 without spin, then relaxed each glass's atoms and volume at 0 K. The melts were cooled under a load, which was chosen to bring six trial glasses near their measured densities. So fast a quench leaves more disorder than a real glass has, and the composition may really crystallise or unmix.", "cell": "Number 1 of 6. One cell's values scatter about the glass's.", "atoms_in_the_cell": {"Ga": 23, "Sb": 7, "Te": 70}, "structure": {"method": "A learned potential's quench, last relaxed in r²SCAN+rVV10 by our DFT code.", "cubic_cell_side_angstrom": 15.037, "positions_angstrom": {"Ga": [[13.23, 2.65, 12.17], [0.94, 0.29, 6.26], [11.51, 11.85, 4.51], [2.05, 13.35, 2.63], [12.72, 8.46, 6.75], [5.52, 7.77, 3.28], [5.83, 3.33, 12.52], [3.62, 2.05, 0.35], [7.58, 3.61, 0.89], [4.69, 2.19, 8.57], [4.21, 5.78, 14.88], [11.06, 4.95, 13.64], [7.88, 1.4, 6.63], [0.73, 0.92, 9.64], [13.68, 14.5, 2.91], [6.26, 5.56, 9.08], [9.78, 7.02, 1.77], [3.94, 7.87, 6.88], [11.24, 0.93, 5.01], [8.9, 13.25, 13.73], [12.8, 8.86, 2.5], [12.67, 13.78, 12.5], [5.67, 11.48, 14.96]], "Sb": [[2.91, 13.57, 13.72], [5.94, 9.18, 9.9], [1.61, 4.3, 7.0], [14.16, 10.03, 11.37], [12.69, 5.97, 9.55], [8.28, 10.11, 2.3], [8.46, 12.73, 7.07]], "Te": [[11.56, 13.6, 10.15], [12.13, 6.28, 3.0], [3.6, 2.04, 12.79], [0.4, 14.51, 0.82], [6.86, 14.84, 12.99], [1.68, 5.27, 14.19], [7.89, 15.02, 8.85], [12.63, 7.07, 13.78], [7.95, 7.19, 10.42], [2.68, 10.4, 4.31], [13.87, 3.9, 7.14], [1.39, 7.7, 2.85], [0.25, 5.44, 1.53], [9.45, 0.55, 3.0], [3.05, 11.53, 0.71], [0.25, 13.29, 4.69], [11.04, 9.75, 8.37], [2.24, 2.25, 5.2], [10.12, 2.68, 6.53], [14.87, 0.5, 12.13], [7.55, 14.47, 4.82], [5.22, 12.43, 12.52], [1.96, 14.0, 8.38], [9.35, 10.46, 4.9], [13.5, 10.03, 4.78], [11.78, 12.87, 2.15], [4.38, 8.15, 0.9], [13.89, 1.2, 7.74], [14.93, 9.36, 1.12], [6.31, 9.21, 7.05], [7.32, 5.32, 6.74], [8.71, 3.25, 3.21], [3.11, 9.57, 12.17], [3.87, 6.36, 4.75], [11.29, 2.07, 10.49], [5.1, 15.03, 0.96], [5.41, 5.89, 12.64], [14.57, 4.71, 11.17], [2.19, 9.82, 6.97], [6.67, 3.14, 10.03], [10.9, 14.88, 14.08], [8.06, 2.4, 13.66], [13.19, 1.88, 3.62], [12.51, 3.08, 14.64], [10.67, 9.36, 0.86], [4.93, 14.63, 8.88], [11.77, 8.18, 11.36], [2.36, 3.09, 9.51], [13.19, 11.45, 13.56], [14.72, 7.58, 8.19], [7.67, 11.5, 10.17], [1.12, 2.16, 1.21], [5.72, 2.95, 6.22], [13.32, 11.71, 9.13], [6.61, 9.09, 14.43], [1.29, 7.48, 12.29], [7.95, 6.83, 3.63], [11.51, 13.7, 6.36], [9.41, 7.28, 7.89], [11.36, 6.38, 5.78], [10.24, 4.54, 11.14], [4.05, 14.65, 3.5], [8.77, 5.78, 14.77], [3.89, 6.63, 9.19], [7.71, 12.68, 1.16], [5.45, 10.36, 3.89], [4.97, 4.01, 1.6], [9.02, 10.86, 12.56], [5.58, 11.96, 7.38], [1.68, 11.89, 11.58]]}}, "density": {"method": "The volume that VASP's r²SCAN+rVV10 gave after the learned potential's quench.", "known_error": "It was about 4% under the measured density in 32 chalcogenide glasses and films.", "g_per_cm3": 5.56}, "thermal_conductivity": {"method": "Calculated by the harmonic theory of Allen and Feldman, in r²SCAN+rVV10 without spin, by our plane-wave PAW DFT code. That relaxed the cell's atoms again at its volume, to 0.003 eV/Å, and found its force constants by perturbation theory, at 420 eV and Γ. They were interpolated to 4×4×4 wavevectors. The long-ranged forces of the Born charges are left out in this cell, where the filled and empty levels at that k-point, which may be a defect's, lie within 0.5 eV, and the levels there are smeared by 0.05 eV. A mode's diffusivity sums its couplings to the others by the heat flux, and we gave that sum's delta function a Gaussian's standard deviation of 0.3 meV, which is four spacings of the lower half of the modes. The modes have Bose–Einstein statistics, and the structure is frozen at every temperature. Anharmonicity, the long free paths of sound waves, any electrons' heat and a film's interfaces are left out.", "known_error": "It usually reads low, and it failed its check on changes. For about 35 chalcogenide glasses and films at room temperature, it gave a median of about 0.75 of the measured value, and 0.6 to 1.15 for eight in ten. Most bulk selenides read about 0.7, as did Ge₂Sb₂Te₅, the best-measured film, while one laboratory's films and two Te-rich glasses mostly read high. It followed the changes among bulk Ge–Ga–Se glasses, but among like tellurides it did worse than assuming none. Other temperatures are unchecked, and many such glasses soften or crystallise below 600 K.", "at_300_k_w_per_m_k": 0.13, "along_x_y_and_z_at_300_k_w_per_m_k": [0.135, 0.139, 0.116], "by_temperature_w_per_m_k": {"100 K": 0.122, "150 K": 0.127, "200 K": 0.129, "250 K": 0.129, "300 K": 0.13, "400 K": 0.13, "500 K": 0.131, "600 K": 0.131}}, "run_times": ["r²SCAN+rVV10 relaxation, perturbation theory and Allen–Feldman sums in our DFT code (100 atoms): 4,271 s on 16 vCPUs (AMD EPYC)."]}